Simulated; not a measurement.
{"formula": "Ti3TlN", "space_group": "Pm-3m", "property": "magnetic ground state among collinear orders", "method": {"name": "r²SCAN", "program": "dft", "known_error": "On metals with no moment on V to Ni or in an f shell in our tests, it told rightly whether a magnet has a net moment or is an antiferromagnet in 4 of 7, gave moments to 7 of 18 that have no magnetic order, and made weak magnets' moments several times too large. Its competing phases and elements may have used one too. Put on one zero, their energies agreed within 0.13 meV per atom in nine of ten, but about one magnetic run in fifty ended in another state."}, "notes": ["The moments are spins alone, and a site's is that within a sphere whose radius is about 0.4 of its atom's shortest bond.", "The values with spin–orbit coupling rest on a further run, with no atom moved and the spins started along c. All the others leave it out.", "A real form can lie above another if it is made at high pressure or temperature. DFT can also misrank two forms, as r²SCAN puts rutile above anatase, and hcp Co above bcc."], "caution": "Some of these results are doubtful; see the notes after them.", "structure": {"cell": {"a": 4.207}, "sites": [["Ti", "3c", 0, 0.5, 0.5], ["Tl", "1a", 0, 0, 0], ["N", "1b", 0.5, 0.5, 0.5]], "relaxed_in": "r²SCAN", "starting_structure": "a calculated one from the Materials Project"}, "values": {"magnetic_order": "antiferromagnetic", "kind_of_order_is_decided_in_this_method": true, "net_moment_μB_per_formula_unit": 0.0, "site_moments_μB": {"Ti": [0.48, -0.48, 0.43, -0.43]}, "with_spin_orbit": {"sizes_of_spin_moments_μB": {"Ti": 0.47}}, "without_it_on_the_same_k_points": {"sizes_of_spin_moments_μB": {"Ti": 0.46}}, "list_of_orders": [{"order": "spins opposed in 2/3 of the Ti–Ti pairs at 2.97 Å and 1/3 of the bridged Ti–Ti pairs at 4.20 Å (0.2 to 0.6 μB on Ti)", "energy_meV_per_magnetic_atom": -4.2}, {"order": "the ground state's order (spins opposed in 1/3 of the Ti–Ti pairs at 2.97 Å and 1/3 of the bridged Ti–Ti pairs at 4.20 Å)", "energy_meV_per_magnetic_atom": -4.0}, {"order": "parallel spins", "energy_meV_per_magnetic_atom": 0}, {"order": "spins opposed in half of the Ti–Ti pairs at 2.97 Å and all of the bridged Ti–Ti pairs at 4.20 Å (0.2 μB on Ti)", "energy_meV_per_magnetic_atom": 6.0}]}, "ground_state": {"method": "r²SCAN", "program": "dft", "energy_above_hull_meV_per_atom": 37}, "notes_on_the_results": {"notes": ["By their coarse meshes of k-points, the list's energies can be several meV off.", "The crystal lies 37 meV per atom above another structure of this formula, one from OQMD in space group Cmcm.", "Spins are opposed in 1/3 of the Ti–Ti pairs at 2.97 Å and in 1/3 at 4.21 Å. The spins form (100) layers 2.1 Å apart, two up and two down. The pairs that N bridges at over 140° are Ti–N–Ti at 4.21 Å (180°), 1/3 opposed. DFT often gives a metal weak moments that the real one lacks, so this one's may not be real.", "This is the lowest state found from six collinear starts. The list's distances and energies, per Ti, are from rougher runs with fewer k-points, on the structure relaxed from parallel spins. With the two compared states relaxed and with the full k-points, this state lies 14.0 meV per Ti below parallel spins. The order that is lowest in the list has no final run to set against this one, so the pattern of the opposed spins is in doubt. The list leaves out further states, from +8.1 up.", "In its magnetic order, a distortion strains the crystal by up to 2.5% and shifts atoms by up to 0.03 Å, which is averaged out in the structure that is given. Before that averaging, 2/3 of Ti has 2 N at 2.13 Å and 1/3 has 2 N at 2.05 Å."]}}